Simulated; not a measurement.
{"formula": "V4Ge2CN", "space_group": "P-3m1", "property": "magnetocrystalline anisotropy and orbital moments", "method": {"name": "r²SCAN with spin–orbit coupling, in the projected form, by second variation, summed by tetrahedra", "program": "dft", "known_error": "On 20 ferromagnetic metals in our tests, given their measured structures and orders, it had the measured easy direction for 16 and the anisotropy constant within a factor of two for 10, but another order can reverse its sign. r²SCAN has no unique form for spins that can tilt. On 60 random magnets with small cells, in the DFT code but with smearing, older PAW data and coarser k-meshes, the spin–orbit part in its multicollinear form, which we trust less, differed from the projected form's by a median of 21%, and had the other sign for 6. In the projected form, second variation came within 10% of self-consistent runs for 56 of the 58 of those that had both."}, "notes": ["The anisotropy is for 0 K, and includes the dipolar energy. We haven't tested the orbital moments against measurements."], "caution": "The crystal's structure or ground state is in some doubt; see the notes after the results.", "values": {"anisotropy_constant_MJ_per_m3": -0.041, "anisotropy_energy_meV_per_magnetic_atom": -0.012, "easy_plane_at_right_angles_to": "c", "direction_is_clear_of_the_k_point_error": false, "orbital_moments_μB": {"spins along c": {"V1": -0.002, "V2": -0.012}, "spins along a": {"V1": -0.004, "V2": -0.011}}}, "structure": {"cell": {"a": 2.999, "c": 12.129}, "sites": [["V", "2d", "1/3", "2/3", 0.0875], ["V", "2d", "1/3", "2/3", 0.4147], ["Ge", "2d", "1/3", "2/3", 0.7499], ["C", "1a", 0, 0, 0], ["N", "1b", 0, 0, 0.5]], "relaxed_in": "r²SCAN", "starting_structure": "a calculated one, made by putting other elements into a structure from the Materials Project or the Crystallography Open Database and relaxing it with the learned potential PET-OMat"}, "ground_state": {"method": "r²SCAN", "program": "dft", "energy_above_hull_meV_per_atom": 37, "magnetic_order": "antiferromagnetic"}, "notes_on_the_results": {"notes": ["In the calculated order, spins are opposed in all of the V2–V2 pairs at 2.70 Å and in none at 3.00 Å. An element's sites are numbered as they come in the structure. The real crystal's pattern can be another.", "Spin–orbit coupling is added to the collinear state by second variation. In r²SCAN the spin moments within atomic spheres are V1 ±0.20, V2 ±0.89 μB.", "The spins come out lying in the plane at right angles to c. Along c they cost 0.0120 meV per magnetic atom more, so K = −0.041 MJ/m³, to within about 0.031 from the k-points and how they are summed. K is too near its error, so which direction is easier isn't settled.", "In meV per magnetic atom, the energy along a less that along c is made of +0.0080 from spin–orbit coupling in second variation with smearing, +0.0005 from removing the smearing and −0.0206 from the dipolar fields between the atoms (without a sample's shape). Half the change in each element's spin–orbit energy is V +0.0092, Ge −0.0011, C +0.0000, N +0.0001. That splits what two elements cause together equally between them, and would add up to the first part if second order were exact.", "Orbital moments are means over a site's atoms, projected on orthogonalised (Löwdin) atomic orbitals, in second variation, and positive where parallel to the atom's spin.", "The dipolar part is summed over the spin density of the run without spin–orbit coupling. It leaves out each atom's field on itself, taking an atom to be all the points that lie nearest to it. With touching spheres as the atoms, it would be −0.0195 meV per magnetic atom, in place of −0.0206.", "In its projected form, r²SCAN sees the spin density only along the direction that is being tested, so a tilt of the spins away from that direction has no exchange field.", "The finest k-mesh has 11,907 points. The directions' energies are summed on it by tetrahedra, which have no smearing but converge more slowly with the k-mesh. The density, the spin and orbital moments and the elements' shares have a Gaussian smearing of 0.1 eV. The PAW data and the cutoff, of 561 eV, are the defaults of the DFT code.", "The remaining notes are on the crystal's structure and ground state.", "DFT often gives a metal weak moments that the real one lacks, so this one's may not be real."]}, "run_times": {"this_property": ["r²SCAN single point (8 atoms, 441 k-points, spin-polarised): 38 s on 4 vCPUs (Intel Xeon).", "NumPy and SciPy, dipolar sum over the spin density: 6 s on 4 vCPUs (Intel Xeon).", "r²SCAN single point with force-theorem magnetic anisotropy, continued from the converged state, 2 runs (8 atoms, 441 k-points, spin-polarised): 5.0 min (3,528-point k-mesh for the non-self-consistent bands) and 12 min (11,907-point k-mesh for the non-self-consistent bands) on 4 vCPUs (Intel Xeon).", "Together these used 70 vCPU-minutes."]}}